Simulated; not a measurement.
{"what": "The passage of one Cs atom through graphene with a four-atom hole (one C and its three neighbours) whose 6 rim atoms each carry one H.", "series": ["Metals through graphene with a four-atom hole (one C and its three neighbours) whose 6 rim atoms each carry one H (the metal changes)", "Cs through openings in graphene (the opening changes)"], "method": "Plane-wave PAW DFT in our DFT code, with a smooth cutoff about 510 eV, Gaussian smearing of 0.05 eV, a dipole correction and a search for lower electronic states at each minimum and top. Structures, and every value that names no other method, are from r²SCAN+rVV10 on a shifted 2×2 k-mesh, at its own lattice constant. The values of HSE06+rVV10, rev-vdW-DF2, RPBE are single points at those structures, and not their own minima or saddles. HSE06's rVV10 has our DFT code's own fitted damping. RPBE has no dispersion. Each value under energies includes the change that r²SCAN+rVV10 gave on a shifted 4×4 k-mesh. The periodic cell is neutral, with one guest, and the sheet free-standing, with no substrate, metal film or field. Energies are static, with no zero-point or thermal terms, and with collinear spin and no spin–orbit coupling.", "search": "The learned potential PET-MAD-S 1.6 proposed the structures: it dropped the atom on up to ten spots of each face (or of one, where they're alike) and put it at 16 random places in the sheet, all within 3.0 Å of the defect's middle, and relaxed 9 ways through, of which 1 had its minima relaxed in DFT. The minima and tops given here were then relaxed in r²SCAN+rVV10, with every atom free and the cell fixed, the tops by a climbing elastic band. The atom was also dropped into the widest channel in r²SCAN+rVV10 itself. The path is the lowest over all those hops, which may be joined through copies by symmetry. Hops that looked far lower than the highest weren't climbed. No path was tried on which the atom stays behind in place of one of the sheet's, so a lower route may exist.", "lab_check": "The barriers are unchecked, as we found no measured one for a metal's passage through a known opening. Against related measurements, mostly on supported sheets or bulk crystals, r²SCAN+rVV10 missed two of our marks. Taking a top under the free atom's energy plus 0.3 eV as passable, it gave 4 of 5 reported outcomes (3 of them inferred with DFT's help), but not the only one that was blocked, Au at bilayer silica. For K on graphene it gave a binding 46% (0.46 eV) stronger, and a height just over 7% lower, than those on graphite, against marks of 25% and 7%. It met our marks on 6 bond lengths in graphene's holes (1.2% off on average; 4 are EXAFS fits of N-doped carbon powders) and on adatoms' sites and magnetism (5 of 6 right, but not Co's site).", "known_errors": "The search can miss a lower path or minimum. A second one, with other random starts and twice the effort, moved 5 of 58 random cases' barriers by over 0.1 eV: one down by 0.4 eV (53%), and four up by 8 to 14%. Another learned potential led DFT to a barrier over 0.1 eV lower in 2 of 27 (by 4 to 5%), and to such a deeper minimum in 1 of 28 (by 7% of its binding). Cells about twice as large moved 10 barriers by 0.05 eV on average (1.5% of their mean, but 45% of the smallest), and their binding energies by up to 7%, though the cases that depend most on the k-mesh weren't among them. In 4 cases VASP, on the same structures, differed by up to 0.02 eV in the barrier (at most 8%) and up to 0.13 eV in the binding energy (29% of that one).", "definitions": "A minimum counts if the guest has pulled none of the sheet's atoms from its place and lies within 3.8 Å of the defect's axis, or else only where no other was found. A landing is the lowest such one that an atom dropped from that side relaxed into, which can lie within the sheet, or at which the proposed paths stopped at over 0.5 Å from the middle on that side, if the way from there has the same top. A barrier is the path's top over that landing, so it leaves out the energy to get away again afterwards. The binding energy is the free atom's and the empty sheet's, less that of the deepest minimum that counts, which needn't lie on the path. A height is over the sheet's middle plane, as that lies about the atom. The solid metal is bcc Cs.", "empty_sheet": {"cell": "C68H6", "unstrained_lattice_constant_A": 2.455, "faces_are_alike": true, "widest_straight_channel_radius_to_the_nuclei_A": 1.66, "buckling_A": 1.85, "cell_moment_muB": {"r²SCAN+rVV10": 2.0, "HSE06+rVV10": 2.0, "rev-vdW-DF2": 2.0, "RPBE": 2.0}, "work_function_of_the_upper_face_eV": 4.23, "about": "This is the lowest form that was found from starts near the plain cut. One whose atoms have hopped to other sites could be lower.", "largest_move_as_the_opening_relaxed_A": 1.59}, "free_atom_moment_muB": {"r²SCAN+rVV10": 1.0, "HSE06+rVV10": 1.0, "rev-vdW-DF2": 1.0, "RPBE": 1.0}, "energies": {"barrier_from_above_eV": {"r²SCAN+rVV10": 3.24, "HSE06+rVV10": 3.24, "rev-vdW-DF2": 2.99, "RPBE": 3.07}, "binding_energy_eV": {"r²SCAN+rVV10": 2.23, "HSE06+rVV10": 2.18, "rev-vdW-DF2": 2.13, "RPBE": 1.65}, "top_over_the_free_atom_eV": {"r²SCAN+rVV10": 1.01, "HSE06+rVV10": 1.06, "rev-vdW-DF2": 0.86, "RPBE": 1.42}, "deepest_minimum_over_the_solid_metal_eV": {"r²SCAN+rVV10": -1.45}, "top_over_the_solid_metal_eV": {"r²SCAN+rVV10": 1.79}, "deepest_minimum_over_an_adatom_on_the_perfect_sheet_eV": {"r²SCAN+rVV10": -0.48, "HSE06+rVV10": -0.53, "rev-vdW-DF2": -0.6, "RPBE": -0.56}, "top_over_an_adatom_on_the_perfect_sheet_eV": {"r²SCAN+rVV10": 2.76, "HSE06+rVV10": 2.71, "rev-vdW-DF2": 2.39, "RPBE": 2.51}}, "agreement": {"barrier_from_above": "The 4 functionals span 0.25 eV (8% of r²SCAN+rVV10's value), and agree on the sign.", "binding_energy": "The 4 functionals span 0.58 eV (26% of r²SCAN+rVV10's value), and agree on the sign.", "top_over_the_free_atom": "The 4 functionals span 0.56 eV (55% of r²SCAN+rVV10's value), and agree on the sign."}, "rates": {"about": "log₁₀ of the passages a second of an atom at the upper landing, by Arrhenius's law with an assumed, and not calculated, attempt frequency of 10¹³ per second. It leaves out getting away on the far side, and the atom's leaving by easier ways.", "at_100_C": {"r²SCAN+rVV10": -30.8, "HSE06+rVV10": -30.8, "rev-vdW-DF2": -27.4, "RPBE": -28.5, "spread_in_decades": 3.4}, "at_400_C": {"r²SCAN+rVV10": -11.3, "HSE06+rVV10": -11.3, "rev-vdW-DF2": -9.4, "RPBE": -10.0, "spread_in_decades": 1.9}}, "landing_from_above": {"height_A": 2.8, "nearest_neighbours_A": {"C": [3.07, 3.21, 3.3]}, "guest_hirshfeld_moment_muB": 0.0, "guest_bader_charge_e": 0.89, "largest_move_of_a_sheet_atom_A": 0.69, "cell_moment_muB": {"r²SCAN+rVV10": 1.0, "HSE06+rVV10": 1.0, "rev-vdW-DF2": 1.0, "RPBE": 1.0}, "work_function_of_the_upper_face_eV": 3.11}, "top_of_the_path": {"height_A": -0.48, "nearest_neighbours_A": {"H": [2.45, 2.45, 2.58, 2.58, 2.62, 2.62], "C": [2.83, 2.83, 2.87, 2.87, 2.98, 2.98]}, "guest_hirshfeld_moment_muB": 0.03, "guest_bader_charge_e": 0.81, "largest_move_of_a_sheet_atom_A": 2.15, "cell_moment_muB": {"r²SCAN+rVV10": 1.0, "HSE06+rVV10": 1.0, "rev-vdW-DF2": 0.0, "RPBE": 0.8}, "work_function_of_the_upper_face_eV": 4.19, "energy_of_bending_the_sheet_alone_eV": 2.05}, "path": {"about": "From above to below, in r²SCAN+rVV10, without the finer mesh. Energies count from the landing from above, and the images' include the smearing's entropy.", "steps": [{"minimum_eV": 0.0, "height_A": 2.8, "nearest_neighbours_A": {"C": [3.07, 3.21, 3.3]}}, {"hop": "climbed", "top_eV": 3.24, "images_height_A": [2.8, 2.52, 1.6, -0.48, -2.05, -2.75, -2.94, -2.9, -2.8], "images_eV": [0.0, 0.1, 1.25, 3.24, 2.22, 0.93, 0.29, 0.05, 0.0], "images_cell_moment_muB": [1.0, 1.0, 1.0, 1.0, 1.0, 1.0, 1.0, 1.0, 1.0]}, {"minimum_eV": 0.0, "height_A": -2.8, "nearest_neighbours_A": {"C": [3.07, 3.21, 3.3]}}], "crosses_this_far_from_the_axis_A": 0.2}, "structures": {"about": "Cartesian positions in Å, from r²SCAN+rVV10, of the guest and of 24 of the sheet's atoms about its way.", "cell": [[14.728, 0.0, 0.0], [-7.364, 12.755, 0.0], [0.0, 0.0, 14.0]], "empty": ["C -1.37 2.21 0.92", "C -1.26 3.55 0.54", "C 1.23 -2.29 -0.92", "C 2.45 -2.87 -0.54", "C 2.52 0.05 -0.02", "C 3.68 -0.70 -0.20", "C 1.30 2.16 0.02", "C 2.51 1.45 0.00", "C -0.01 4.25 0.35", "C 1.24 3.54 0.20", "C -3.67 -0.69 0.25", "C -3.65 -2.11 0.00", "C -2.43 -2.83 -0.25", "C -2.55 0.05 0.67", "C -3.72 2.15 0.33", "C -2.54 1.46 0.68", "C -1.23 -2.23 -0.67", "C -0.01 -2.93 -0.68", "H -1.23 -1.19 -0.97", "H -1.65 -0.47 0.97", "H -0.54 1.70 1.38", "H 0.41 1.59 -0.18", "H 1.58 -0.44 0.17", "H 1.20 -1.31 -1.38"], "landing_from_above": ["Cs 1.44 -2.06 2.08", "C -1.33 2.19 0.83", "C -1.24 3.55 0.50", "C 1.21 -2.37 -1.10", "C 2.45 -2.90 -0.70", "C 2.51 0.09 -0.38", "C 3.67 -0.69 -0.38", "C 1.31 2.20 -0.20", "C 2.51 1.48 -0.19", "C 0.00 4.25 0.30", "C 1.24 3.55 0.12", "C -3.66 -0.69 0.26", "C -3.65 -2.11 0.02", "C -2.43 -2.84 -0.24", "C -2.53 0.05 0.62", "C -3.72 2.15 0.40", "C -2.52 1.45 0.66", "C -1.24 -2.26 -0.71", "C -0.02 -2.96 -0.74", "H -1.25 -1.24 -1.06", "H -1.60 -0.47 0.82", "H -0.45 1.67 1.18", "H 0.42 1.67 -0.51", "H 1.54 -0.34 -0.51", "H 1.17 -1.45 -1.66"], "top_of_the_path": ["Cs -0.19 0.11 -0.59", "C -1.33 2.23 0.97", "C -1.23 3.55 0.46", "C 1.16 -2.47 -1.20", "C 2.43 -2.91 -0.76", "C 2.72 0.23 -1.20", "C 3.74 -0.65 -0.76", "C 1.44 2.41 -0.85", "C 2.60 1.59 -0.77", "C 0.01 4.24 0.19", "C 1.28 3.59 -0.10", "C -3.69 -0.70 0.46", "C -3.67 -2.13 0.19", "C -2.47 -2.90 -0.10", "C -2.60 0.04 0.97", "C -3.72 2.15 0.52", "C -2.53 1.46 0.89", "C -1.37 -2.45 -0.85", "C -0.07 -3.05 -0.77", "H -1.59 -1.66 -1.55", "H -1.78 -0.53 1.39", "H -0.43 1.80 1.39", "H 0.64 2.21 -1.55", "H 2.01 -0.15 -1.91", "H 1.13 -1.67 -1.91"]}, "run_times": ["relaxation with r²SCAN+rVV10 in our DFT code (2 atoms): 4 s on 8 vCPUs (AMD EPYC).", "starting structures, relaxed by the learned potential PET-MAD-S 1.6 (74 atoms): 132 s on 4 vCPUs (AMD EPYC).", "r²SCAN+rVV10 relaxations in our DFT code, with searches for lower electronic states, 18 runs (74 to 75 atoms): 199 to 535 s each on 16 vCPUs (AMD EPYC, Intel Xeon).", "a search for resting places and paths, by the learned potential PET-MAD-S 1.6 (75 atoms): 1,441 s on 8 vCPUs (AMD EPYC).", "r²SCAN+rVV10 climbing elastic band in our DFT code, with a search for lower electronic states at its top (75 atoms): 1,318 s on 16 vCPUs (AMD EPYC).", "single points in our DFT code, with searches for lower electronic states, by r²SCAN+rVV10, rev-vdW-DF2, RPBE, 4 runs (1 to 75 atoms): 53 to 584 s each on 16 vCPUs (AMD EPYC, Intel Xeon).", "HSE06+rVV10 single point in our DFT code, started from r²SCAN+rVV10's, with searches for lower electronic states, 2 runs (75 atoms): 37 to 40 s each on one H100.", "single points in our DFT code, with searches for lower electronic states, by r²SCAN+rVV10 (74 atoms): 186 s on 16 vCPUs (Intel Xeon).", "HSE06+rVV10 single point in our DFT code, started from r²SCAN+rVV10's, with searches for lower electronic states, 2 runs (1 to 74 atoms): 12 to 47 s each on one H200.", "r²SCAN+rVV10 relaxation of the solid metal in our DFT code (1 atoms): 27 s on 8 vCPUs (AMD EPYC)."]}